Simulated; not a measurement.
{"formula": "LiTaSeS", "space_group": "P6_3mc", "property": "electric field gradients and quadrupole couplings", "method": {"name": "r²SCAN", "program": "dft", "known_error": "In our tests on 74 crystals, 83 quadrupole couplings of various elements lay typically 10% from the measured ones, and within 25% four times in five, though small ones can be far off."}, "notes": ["The gradients are for atoms at rest. Vzz is the tensor's principal value of largest size. A coupling is the size of eQVzz/h, for the isotope's tabulated quadrupole moment Q (Stone, IAEA, INDC(NDS)-0833, 2021).", "Spin–orbit coupling is left out, which can move the gradients at and beside Ta. In our tests it moved some heavy elements' by next to nothing, and Bi's in Bi₂Se₃ by over half."], "structure": {"cell": {"a": 3.42, "c": 13.295}, "sites": [["Li", "2a", 0, 0, 0], ["Ta", "2a", 0, 0, 0.2359], ["Se", "2b", "1/3", "2/3", 0.3631], ["S", "2b", "1/3", "2/3", 0.1198]], "relaxed_in": "r²SCAN", "starting_structure": "a calculated one from the Open Quantum Materials Database"}, "values": {"sites": {"Li": {"Vzz_1e21_V_per_m2": -0.048, "asymmetry": 0.0, "Vzz_axis": "along c", "isotope": "7Li", "quadrupole_coupling_size_MHz": 0.046, "highest_NQR_line_MHz": 0.023}, "Ta": {"Vzz_1e21_V_per_m2": -6.95, "asymmetry": 0.0, "isotope": "181Ta", "quadrupole_coupling_size_MHz": 533, "highest_NQR_line_MHz": 114}, "Se": {"Vzz_1e21_V_per_m2": -1.68, "asymmetry": 0.0}, "S": {"Vzz_1e21_V_per_m2": -1.88, "asymmetry": 0.0, "isotope": "33S", "quadrupole_coupling_size_MHz": 3.15, "highest_NQR_line_MHz": 1.57}}}, "ground_state": {"method": "r²SCAN", "program": "dft", "energy_above_hull_meV_per_atom": 8, "magnetic_order": "none"}, "notes_on_the_results": {"notes": ["The remaining notes are on the crystal's structure and ground state.", "At its size, the gap in r²SCAN is typically 20 to 40% too narrow, by our tests, and can be under half the real one."]}, "run_times": {"this_property": ["r²SCAN single point with electric field gradients (8 atoms, 363 k-points): 5 s on 4 vCPUs (AMD EPYC)."]}}